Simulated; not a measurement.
{"formula": "Sr3VN3", "space_group": "Cmcm", "property": "refractive index and optical absorption", "method": {"name": "r²SCAN by independent particles, moved to HSE06's gap, without excitons, local fields, phonons or spin–orbit coupling", "program": "dft", "known_error": "In our tests on 54 crystals with direct gaps over 1.2 eV, it missed the refractive index measured below the gap by 3% on average, while Abbe numbers were about a quarter too high, and absorption near the edge was often only half the measured."}, "notes": ["The onsets share the error of HSE06's gap. In our tests on 150 semiconductors to which it gave 1 to 4 eV, HSE06 missed the measured gap by 0.3 eV on average, and was up to about 1 eV too narrow in ionic ones."], "values": {"refractive_index_at_long_wavelengths": 2.51, "electronic_permittivity": 6.31, "refractive_index_at_589_nm": 3.16, "refractive_index_at_589_nm_by_polarisation": {"along a": 2.63, "along b": 2.51, "along c": 4.09}, "birefringence_at_long_wavelengths": 0.428, "birefringence_at_589_nm": 1.58, "abbe_number": null, "onset_of_direct_absorption_at_1_per_μm_eV": 2.23, "onset_above_band_gap_eV": 0.41, "onset_of_direct_absorption_at_10_per_μm_eV": 2.33, "direct_absorption_at_589_nm_per_μm": 0, "efficiency_of_an_ideal_solar_cell_0.5_μm_thick_by_direct_absorption_percent": 13.8}, "structure": {"cell": {"a": 8.889, "b": 10.87, "c": 5.413}, "sites": [["Sr", "4c", 0, 0.1093, 0.25], ["Sr", "8g", 0.208, 0.384, 0.25], ["V", "4c", 0, 0.7012, 0.25], ["N", "4c", 0, 0.8691, 0.25], ["N", "8g", 0.1833, 0.6292, 0.25]], "relaxed_in": "r²SCAN", "starting_structure": "a calculated one from the Open Quantum Materials Database"}, "ground_state": {"method": "r²SCAN", "program": "dft", "energy_above_hull_meV_per_atom": 65, "magnetic_order": "none"}, "notes_on_the_results": {"notes": ["Every transition is moved up by 0.75 eV, which makes the least direct gap 2.21 eV, as in HSE06. The band gap in HSE06 is 1.82 eV, and without phonons nothing is absorbed between the two.", "The transition across r²SCAN's least direct gap, at Γ, is weak: its Kane energy 2|p|²/m is 0.28 eV, as a mean over polarisations (0.00 along a, 0.00 along b and 0.83 along c). The first transition at that point whose mean Kane energy is 1 eV or more lies 2.93 eV higher.", "Some polarisation reaches 1 per μm at 2.21 eV, and at 2.37 eV all of them do, a spread of 0.16 eV. By axis, it is first reached at 2.37 eV along a, 2.37 eV along b and 2.21 eV along c.", "Up to 9 eV, the mean ε₂, smoothed by 0.1 eV, has peaks of 11 at 2.5 eV and 8.5 at 5.6 eV.", "The mean index doesn't rise from 656 nm to 486, where it is 2.90 and 2.25, so it has no Abbe number.", "Sunlight (AM1.5G) offers 19.2 mA/cm² above the band gap of 1.82 eV, of which a film 500 nm thick on a mirror, with no reflection at its front, absorbs 10.0 by direct transitions. With only the radiative loss of a perfect absorber with that gap, a film's efficiency would be 13.8%. With so indirect a gap a real film also absorbs with a phonon's help, as silicon does, and could be far more efficient.", "The remaining notes are on the crystal's structure and ground state.", "At its size, the gap in r²SCAN is typically 20 to 40% too narrow, by our tests, and can be under half the real one."]}, "run_times": {"this_property": ["HSE06 single point with band energies (14 atoms, 54 k-points, bands at 5 k-points): 18 s on 16 vCPUs (AMD EPYC).", "r²SCAN single point with independent-particle optics (14 atoms, 75 k-points, 150 bands, k·p interpolation between the k-points): 64 s on 4 vCPUs (AMD EPYC).", "r²SCAN single point with independent-particle optics (14 atoms, 75 k-points, 1 k-point for the optics, 60 empty bands): 19 s on 4 vCPUs (AMD EPYC).", "Together these used 10 vCPU-minutes."]}}